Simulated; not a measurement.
{"formula": "Zn3In2F8", "space_group": "C2/m", "property": "lattice thermal conductivity", "of": {"temperature_K": 600}, "method": {"name": "the phonons' Boltzmann equation with three-phonon, four-phonon and isotope scattering, and wave-like tunnelling between branches, on forces from r²SCAN+rVV10", "program": "The DFT code, phono3py 4.13 and FourPhonon 1.3, with our own scripts for the force constants", "known_error": "In our tests near 300 K, some in PBEsol, crystals that were too anharmonic for this method or had imaginary modes came out at 0.3 to 4 times the measured value."}, "notes": ["The crystal is taken as perfectly ordered, and any mixing of its elements on one kind of site, as in a solid solution, would usually lower the conductivity, and greatly if their masses differ widely.", "An element's sites are numbered in the order in which the structure lists them.", "Wavevectors q are in the reciprocal axes of the conventional cell.", "The remaining notes are on the crystal's structure and ground state.", "The gap of a halide in r²SCAN+rVV10 is typically 25 to 35% too narrow, by our tests."], "caution": "Some of these results are doubtful; see the notes after them.", "structure": {"cell": {"a": 14.21, "b": 6.067, "c": 5.247, "beta": 108.76}, "sites": [["Zn", "2a", 0, 0, 0], ["Zn", "4h", 0, 0.257, 0.5], ["In", "4i", 0.3077, 0, 0.8385], ["F", "4i", 0.0761, 0, 0.399], ["F", "4i", 0.4137, 0, 0.5643], ["F", "8j", 0.0788, 0.2413, 0.8953]], "relaxed_in": "r²SCAN+rVV10", "starting_structure": "a calculated one from the Alexandria database"}, "values": {"conductivity_W_per_m_K": null}, "ground_state": {"method": "r²SCAN+rVV10", "program": "dft", "energy_above_hull_meV_per_atom": 62, "magnetic_order": "none"}, "notes_on_the_results": {"notes": ["The conductivity isn't settled, since in displacements as large as thermal motion's at 600 K the cubic forces are 37.6% of the harmonic ones, and we trust force constants of the lattice at rest only up to 30%. The fitted force constants give no imaginary phonon.", "Its phonons' widths are on average 13.8% of their frequencies, where we trust this perturbation theory only up to 8%. Much of the heat would pass by tunnelling between modes, which this method overestimates in a crystal of weakly bound layers, chains or molecules. The solution itself came to 0.98 W/(m K), as a mean over directions. That and the figures below may be far off, and count as no values. In our tests, crystals that were too anharmonic mostly came out at 0.4 to 0.9 times their measured conductivities, but CuI at 4 times. The force constants were fitted to the forces in 108 randomly displaced supercells, with Born charges found by perturbation theory with r²SCAN.", "By direction, the solution came to 0.54 W/(m K) along a, 1.21 along b and 1.27 along c, and its principal values are 0.47, 1.21 and 1.27. The lowest lies 2° from the normal to b and c. The lowest isn't settled, since much of it is tunnelling between modes, which this method overestimates across weakly bound layers or chains.", "The heat capacity is 2.44 MJ/(m³ K). In displacements as large as classical thermal motion's, the cubic forces are 38% of the harmonic ones. The strongest bonds set that figure, which says little of a loosely held atom. Over all the modes, most of which carry little heat, the phonons' widths are on average 13.8% of their frequencies. Four-phonon collisions make 22% of the scattering of those that carry the heat.", "Half of the heat is carried by phonons below 28 cm⁻¹, and nine tenths below 155, in a spectrum that reaches 450. Half is carried by free paths of over 8.9 nm, in modes that hold 0.70% of the heat capacity. Half is carried by phonons that are faster than 1.7 km/s, and half by those that live longer than 5.0 ps. These medians follow whichever modes still carry the heat, so more scattering can raise them.", "By frequency, in steps of 25 cm⁻¹ from zero, the shares of the heat are 44, 30, 6, 4, 3, 4, 2, 2, 1 and 1%, with 5% above 250. By branch, counted from the lowest at each wavevector, the first 6 carry 15, 27, 31, 4, 1 and 1%, and the other 33 together 21%.", "These are the 8 modes with the largest shares of the heat on this mesh of 594 wavevectors, each with its number of equivalent wavevectors, its frequency, speed and lifetime, and their joint share: branch 3 at q = (0, 0, 1/11), ×2, 21 cm⁻¹, 3.5 km/s, 14 ps, 3.4%; branch 3 at q = (1/3, 1/9, 0), ×4, 25 cm⁻¹, 3.0 km/s, 9.3 ps, 3.3%; branch 3 at q = (1/3, 0, −1/11), ×2, 23 cm⁻¹, 3.2 km/s, 12 ps, 3.0%; branch 3 at q = (1/3, 1/9, −1/11), ×4, 31 cm⁻¹, 3.1 km/s, 7.4 ps, 2.8%; branch 3 at q = (0, 1/9, 1/11), ×4, 30 cm⁻¹, 3.3 km/s, 7.4 ps, 2.8%; branch 3 at q = (0, 1/9, 0), ×2, 23 cm⁻¹, 3.5 km/s, 11 ps, 2.7%; branch 2 at q = (0, 1/9, 0), ×2, 11 cm⁻¹, 1.8 km/s, 33 ps, 2.1%; branch 3 at q = (1/3, 0, 0), ×2, 18 cm⁻¹, 1.9 km/s, 20 ps, 1.8%. The modes nearest Γ also stand for the longer waves that the mesh misses, so their shares, and those of the lowest frequencies, depend on the mesh. The four-phonon rates are sampled at random, so the lifetime and share of a mode that is scattered mostly that way can be far off.", "It would be 18% higher without four-phonon scattering, the same with one isotope of each element, and 1% lower by relaxation times, which treat every collision as resisting the flow. Tunnelling between modes gives 43% of it, or 0.42 W/(m K), which is left out of the shares of the heat above. Our own correction for the longest sound waves, which phono3py's mesh samples poorly, gives 8% of the conductivity. In grains of 100 nm, whose walls scatter every phonon, it is 0.91 W/(m K), or 93% as much. That includes 0.42 W/(m K) of tunnelling, which was calculated again with the walls' scattering added to the modes' widths. Of the heat in those grains, tunnelling aside, half is carried below 30 cm⁻¹ and nine tenths below 178, and the lowest three branches carry 69%. Tunnelling isn't calculated again for the mean values without four-phonon scattering and with one isotope of each element, but is held at 0.42 W/(m K).", "By the fitted force constants, the lowest optical mode at Γ is 50 cm⁻¹, with 69% of its kinetic energy on In and 22% on Zn (22% on Zn2); and the lowest mode of the waves that double the cell, at the zone-boundary point q = (1, 0, 0), is 10 cm⁻¹, moving the atoms mostly along b, with 36% of its kinetic energy on In, 36% on Zn (24% on Zn2 and 12% on Zn1) and 28% on F (13% on F3). Under 40 cm⁻¹ the fit can be off by tens of cm⁻¹, and can hide a weak instability. A mode can be low because its atoms are heavy, so these shares needn't show which atom is held most loosely.", "At 600 K its phonons are strongly damped. Heat then also shifts their frequencies, which is left out, and can change the value by a third or more.", "In its harmonic spectrum, by frozen waves, a mode at Γ or on the zone's boundary is too soft, beside the calculation's noise, to be sure of its frequency or that it's real."]}, "run_times": {"this_property": ["Drawing of randomly displaced supercells: 2 s on 4 vCPUs (AMD EPYC).", "r²SCAN+rVV10 single point, 94 runs: from 6 s (52 atoms, 4 k-points) to 20 s (65 atoms, 2×2×2 k-mesh) on 16 vCPUs, summing to 16 min.", "r²SCAN+rVV10 single point, 18 runs: from 11 s (39 atoms, 4 k-points) to 18 s (65 atoms, 2 k-points) on 4 vCPUs (AMD EPYC), summing to 4.2 min.", "r²SCAN DFPT permittivity and Born charges with their ground state (13 atoms, 48 k-points, further k-points of its own for the field's response): 21 s on 16 vCPUs (AMD EPYC).", "phono3py and FourPhonon, phonon Boltzmann transport with three-phonon scattering and randomly sampled four-phonon processes, after a fit of force constants to given forces (13 atoms, 594 three-phonon q-points): 5.7 min on 16 vCPUs (AMD EPYC).", "Together these used 6.1 vCPU-hours."]}}